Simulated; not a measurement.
{"material": "amorphous Si₀.₉P₀.₁O₂.₀₅ on GaN", "family": "amorphous insulators on GaN and silicon carbide", "design": {"channel": "GaN", "host": "Si", "guest": "P", "share": 0.1, "nitrogen": 0}, "what": "band alignment of amorphous Si₀.₉P₀.₁O₂.₀₅ on GaN(0001)", "method": "The line-up is the mean of 10 stacks in r²SCAN, and the insulator's edges are the median of 6 vibrating cells in dielectric-dependent PBE0. All were quenched with the learned potential PET-MAD. The channel's edges are HSE06's, with spin–orbit coupling. The code is our DFT code, but for the channel's lattice and spin–orbit shift and the permittivity, which are VASP's. The interfaces are abrupt, with no interlayer. A stack has a gap if r²SCAN gives it over 0.3 eV at its one k-point. The others are averaged in, and the barriers are unsound if they are the majority. The optical permittivity is from r²SCAN in VASP.", "check_against_measurements": {"summary": "Barriers for holes were compared with 18 photoemission values from three groups, mostly of simple oxides on GaN. A change of insulator within one group's values was 0.63 eV off, against 1.03 eV for predicting no change, but among the metal oxides alone it was hardly better than predicting no change. Barriers for electrons failed the same check (1.6 eV off, no better than no change), and oxynitrides, the interface's own dipole and the other properties are unchecked.", "properties": {"barrier for holes": {"bar": "missed, with an error in a change of 0.63 eV, where 0.5 was allowed and predicting no change gives 1.03", "least_change_taken_as_resolved": "0.65 eV"}}, "failed": {"barrier for electrons": "an error in a change of 1.63 eV, against a bar of 0.50 and 1.60 for predicting no change"}}, "known_limit": "Against 12 measured cases on GaN and SiC, ten of this method's conduction edges were within about 0.8 eV, as often high as low. MgO's was about 3 eV too low, and that of an oxide of Al and Ti 1.5 eV too high. So a change in the barrier for electrons between insulators was no better than predicting none.", "caveats": ["By our own rule, a cell is partly crystallised if its cations' strongest Bragg peak is over half a perfect crystal's. Glassy ones have 0.15 to 0.4 of it, and some lie between.", "The hybrid's gaps of these glasses can miss those of real films by about 2 eV either way. Silica's is 9.9 eV against a measured 8.9 (Afanas'ev and Stesmans, 2000), and MgO's barriers on GaN are 2.3 eV for holes and 0.1 for electrons, against a measured 1.2 and 2.8 (Supardan and colleagues, 2019)."], "against_photoemission": "This very pair wasn't compared. In the check's SiO₂ on GaN, the barrier for holes is within 0.1 eV of the median of 2 series of measurements (whose values span 1.2 eV). This design may miss by another amount.", "percent_of_stacks_with_a_gap": 80.0, "channel_gap_ev": 3.154, "values": {"electron_barrier_ev": 4.011, "hole_barrier_ev": 2.554, "insulator_gap_ev": 9.719, "density_g_cm3": 2.261, "optical_permittivity": 2.149}, "standard_errors_of_sampling": {"electron_barrier_ev": 0.225, "hole_barrier_ev": 0.25, "insulator_gap_ev": 0.212, "density_g_cm3": 0.021, "optical_permittivity": 0.017}, "partly_crystallised_but_counted_with_the_rest": {"stacks": "0 of 10", "cells_of_the_glass": "0 of 6"}, "definitions": "The barrier for holes is the channel's valence edge less the insulator's, and that for electrons is the insulator's conduction edge less the channel's. By our own rule, the glass's valence edge passes over one filled level for every 20 anions, which in oxides usually puts it 0.2 to 0.7 eV under the highest, and with nitrogen can put it further. Its conduction edge passes over up to as many empty levels that are spread over fewer than ten atoms.", "run_times": ["r²SCAN and HSE06 on the channel's crystal in our DFT code (4 atoms): 11 s on 16 vCPUs (Intel Xeon).", "melt, quench and vibrations of the glass with PET-MAD, 6 runs (116 atoms): 1,612 to 3,331 s each on 4 vCPUs (AMD EPYC, Intel Xeon).", "r²SCAN relaxation of the glass in our DFT code, 6 runs (116 atoms): 200 to 483 s each on 16 vCPUs (AMD EPYC).", "levels of the glass in our DFT code, once with HSE06 and twice with dielectric-dependent PBE0, 6 runs (116 atoms): 255 to 432 s each on 16 vCPUs (AMD EPYC, Intel Xeon).", "melt and quench of the insulator on the channel with PET-MAD, 10 runs (299 atoms): 1,452 to 3,161 s each on 16 vCPUs (AMD EPYC).", "r²SCAN relaxation of the stack in our DFT code, 10 runs (389 atoms): 347 to 1,696 s each on 16 vCPUs (AMD EPYC, Intel Xeon)."]}